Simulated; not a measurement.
{"series": "Permittivity and gap: a (hkl) superlattice of perovskite SrTiO₃ and CaTiO₃, with 1 and 1 planes of cations in turn, stress-free", "what_changes": "the layers' plane", "about": "These values are gathered from the members' own records, and the series may have further members that aren't given here. A pair of members is compared in the methods that have both. The methods disagree on it if two put it in opposite orders, each by more than any stated margin, and it's otherwise too close to tell if one is within that margin. Signs are counted likewise. A percentage is null where the mean size is within the margin. Agreement between methods doesn't show that they're right.", "quantities": [{"quantity": "1000 over the static permittivity normal to the layers", "methods_and_checks": ["DFT in VASP at 0 K, in small ordered cells, from structures that the learned potential PET-MAD proposed. Each functional has its own relaxations. A ferroelectric cell's permittivity is that of one frozen domain. So a dopant or strain that makes it more polar can lower it here, and yet raise it at room temperature, by bringing the Curie point nearer. No such permittivity has a check against measurements. Of the checks against measurements that bear on such cells, r²SCAN+rVV10 passed 2 and missed 2, as the members' records say. None was of a superlattice. Undoped SrTiO₃ is slightly ferroelectric here in r²SCAN+rVV10 and PBEsol, but not in the LDA, so a change that undoes this can raise its permittivity. The real crystal isn't polar even when cold, because of its ions' quantum motion, which is left out here."], "members": [{"note": "By formal charges, its ions' shifts give a polarisation in µC/cm² of 15.7 in r²SCAN+rVV10, 17.1 in PBEsol and 12.7 in the LDA. Its own record lists a doubt.", "r²SCAN+rVV10": 2.8, "PBEsol": 2.1, "LDA": 4.5}, {"note": "By formal charges, its ions' shifts give a polarisation in µC/cm² of 25.2 in r²SCAN+rVV10, 27.1 in PBEsol and 23.8 in the LDA. Its own record lists a doubt.", "r²SCAN+rVV10": 6.6, "PBEsol": 6.1, "LDA": 8.1}, {"note": "By formal charges, its ions' shifts give a polarisation in µC/cm² of 8.8 in r²SCAN+rVV10, 10.1 in PBEsol and 6.4 in the LDA. Its own record lists a doubt.", "r²SCAN+rVV10": 3.2, "PBEsol": 1.6, "LDA": 6.0}]}, {"quantity": "1000 over the mean static permittivity", "methods_and_checks": ["DFT in VASP at 0 K, in small ordered cells, from structures that the learned potential PET-MAD proposed. Each functional has its own relaxations. A ferroelectric cell's permittivity is that of one frozen domain. So a dopant or strain that makes it more polar can lower it here, and yet raise it at room temperature, by bringing the Curie point nearer. No such permittivity has a check against measurements. Of the checks against measurements that bear on such cells, r²SCAN+rVV10 passed 2 and missed 2, as the members' records say. None was of a superlattice. Undoped SrTiO₃ is slightly ferroelectric here in r²SCAN+rVV10 and PBEsol, but not in the LDA, so a change that undoes this can raise its permittivity. The real crystal isn't polar even when cold, because of its ions' quantum motion, which is left out here."], "members": [{"note": "By formal charges, its ions' shifts give a polarisation in µC/cm² of 15.7 in r²SCAN+rVV10, 17.1 in PBEsol and 12.7 in the LDA. Its own record lists a doubt.", "r²SCAN+rVV10": 5.0, "PBEsol": 4.2, "LDA": 6.1}, {"note": "By formal charges, its ions' shifts give a polarisation in µC/cm² of 25.2 in r²SCAN+rVV10, 27.1 in PBEsol and 23.8 in the LDA. Its own record lists a doubt.", "r²SCAN+rVV10": 8.7, "PBEsol": 8.2, "LDA": 10.2}, {"note": "By formal charges, its ions' shifts give a polarisation in µC/cm² of 8.8 in r²SCAN+rVV10, 10.1 in PBEsol and 6.4 in the LDA. Its own record lists a doubt.", "r²SCAN+rVV10": 2.7, "PBEsol": 1.5, "LDA": 5.1}]}, {"quantity": "the permittivity between fields of ±1 MV/cm normal to the layers", "methods_and_checks": ["DFT in VASP at 0 K, in small ordered cells, from structures that the learned potential PET-MAD proposed. Each functional has its own relaxations. Of the checks against measurements that bear on such cells, r²SCAN+rVV10 passed none and missed 1, as the members' records say. None was of a superlattice."], "members": [{"note": "Its own record lists a doubt.", "r²SCAN+rVV10": 187.0, "PBEsol": 201.0, "LDA": 158.0}, {"note": "Its own record lists a doubt.", "r²SCAN+rVV10": 135.0, "PBEsol": 141.0, "LDA": 117.0}, {"note": "Its own record lists a doubt.", "r²SCAN+rVV10": 222.0, "PBEsol": 255.0, "LDA": 151.0}]}, {"quantity": "the gap, in eV", "methods_and_checks": ["DFT in VASP at 0 K, in small ordered cells, from structures that the learned potential PET-MAD proposed. Each functional has its own relaxations, but for the hybrids and any G₀W₀, which are on the r²SCAN+rVV10 structures. Of the checks against measurements that bear on such cells, HSE06 passed 1 and missed none, as the members' records say. None was of a superlattice."], "members": [{"note": "Its own record lists a doubt.", "r²SCAN+rVV10": 2.72, "PBEsol": 2.35, "LDA": 2.32, "HSE06": 3.87, "dielectric-dependent hybrid": 3.8}, {"note": "Its own record lists a doubt.", "r²SCAN+rVV10": 2.61, "PBEsol": 2.25, "LDA": 2.26, "HSE06": 3.77, "dielectric-dependent hybrid": 3.76}, {"note": "Its own record lists a doubt.", "r²SCAN+rVV10": 2.65, "PBEsol": 2.27, "LDA": 2.28, "HSE06": 3.8, "dielectric-dependent hybrid": 3.72}]}]}